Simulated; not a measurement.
{"formula": "Ag3AuZn6", "space_group": "P2_1/m", "property": "Bader charges", "method": {"name": "r²SCAN, with Bader's analysis of the density", "program": "our DFT code", "known_error": "In our tests on over 100 crystals, our DFT code's and VASP's mean charges of an element differed by 0.01 e in the median, and by about 0.3 e at most, in perchlorates, where our DFT code's match a calculation with all the electrons."}, "notes": ["Sites are numbered by element in the order of the structure's list, and are given only where an element's atoms differ by 0.05 e or more.", "A Bader charge is not an oxidation state: in a salt it's usually smaller, and in an alloy it also counts how the atoms share the space.", "Our own script averages the atoms' charges, and gives any maximum of the density on a bond between two like atoms of a non-metal or metalloid to those atoms.", "Electrons between the atoms, as in an electride, count as an atom's unless the density has a maximum there.", "The values leave out spin–orbit coupling."], "structure": {"cell": {"a": 7.477, "b": 4.482, "c": 9.751, "beta": 110.31}, "sites": [["Ag", "2e", 0.0944, 0.25, 0.2268], ["Ag", "2e", 0.2988, 0.25, 0.0241], ["Ag", "2e", 0.6778, 0.25, 0.63], ["Au", "2e", 0.8847, 0.25, 0.4264], ["Zn", "2e", 0.0924, 0.25, 0.7283], ["Zn", "2e", 0.292, 0.25, 0.5305], ["Zn", "2e", 0.4993, 0.25, 0.3238], ["Zn", "2e", 0.4998, 0.25, 0.834], ["Zn", "2e", 0.6956, 0.25, 0.1348], ["Zn", "2e", 0.8964, 0.25, 0.9331]], "relaxed_in": "r²SCAN", "starting_structure": "a calculated one from the Alexandria database"}, "values": {"mean_charges_e": {"Ag": -0.28, "Au": -0.68, "Zn": 0.25}, "charges_of_unlike_sites_e": {"Ag1": -0.22, "Ag2": -0.35, "Ag3": -0.26, "Zn1": 0.35, "Zn2": 0.36, "Zn3": 0.25, "Zn4": 0.12, "Zn5": 0.22, "Zn6": 0.22}, "mean_basin_volumes_Å3": {"Ag": 17.7, "Au": 19.9, "Zn": 13.4}}, "ground_state": {"method": "r²SCAN", "program": "our DFT code", "energy_above_hull_meV_per_atom": 34, "magnetic_order": "none"}, "run_times": {"this_property": ["Our DFT code, r²SCAN single point with Bader charges (20 atoms, 280 k-points): 56 s on 16 vCPUs (Intel Xeon)."]}}